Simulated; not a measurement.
{"formula": "La2Rh3", "space_group": "Cmce", "property": "Bader charges", "method": {"name": "r²SCAN, with Bader's analysis of the density", "program": "our DFT code", "known_error": "In our tests on over 100 crystals, our DFT code's and VASP's mean charges of an element differed by 0.01 e in the median, and by about 0.3 e at most, in perchlorates, where our DFT code's match a calculation with all the electrons."}, "notes": ["Sites are numbered by element in the order of the structure's list, and are given only where an element's atoms differ by 0.05 e or more.", "A Bader charge is not an oxidation state: in a salt it's usually smaller, and in an alloy it also counts how the atoms share the space.", "Our own script averages the atoms' charges, and gives any maximum of the density on a bond between two like atoms of a non-metal or metalloid to those atoms.", "Electrons between the atoms, as in an electride, count as an atom's unless the density has a maximum there."], "structure": {"cell": {"a": 5.607, "b": 9.627, "c": 7.88}, "sites": [["La", "8f", 0, 0.1543, 0.3998], ["Rh", "4a", 0, 0, 0], ["Rh", "8e", 0.25, 0.3915, 0.25]], "relaxed_in": "r²SCAN", "starting_structure": "a calculated one from the Alexandria database"}, "values": {"mean_charges_e": {"La": 1.37, "Rh": -0.91}, "charges_of_unlike_sites_e": {"Rh1": -0.81, "Rh2": -0.97}, "mean_basin_volumes_Å3": {"La": 21.1, "Rh": 21.3}}, "ground_state": {"method": "r²SCAN", "program": "our DFT code", "energy_above_hull_meV_per_atom": 79, "magnetic_order": "none"}, "run_times": {"this_property": ["Our DFT code, r²SCAN single point with Bader charges (10 atoms, 420 k-points): 33 s on 4 vCPUs (AMD EPYC)."]}}